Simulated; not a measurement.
{"formula": "LiTa3O8", "space_group": "C2/c", "property": "point defect", "of": {"defect": "Li on Ta's site", "site": ["Ta", "8f", 0.2406, 0.0868, 0.7463]}, "method": {"name": "HSE06 supercell at one k-point, with the atoms relaxed from where r²SCAN left them after a search in PBEsol, and corrected for its size, with r²SCAN's changes of energy in a larger supercell of 192 atoms", "program": "VASP 6.6.1, with our DFT code for the band gap and the permittivities, and pydefect 0.10.1 for the correction", "known_error": "This sort of defect wasn't checked systematically, but donors' levels deeper than 0.1 eV were 0.3 eV from measured ones on average, and anion vacancies' 0.5 eV; those tests had no larger supercell and no relaxation in the hybrid."}, "notes": ["An element's sites are numbered in the order in which the structure lists them.", "The remaining notes are on the crystal's structure and ground state.", "In a wide-gap oxide of Ti, V, Nb, Ta, Mo or W, the gap in r²SCAN is typically 0 to 15% below the measured edge of absorption, by our tests."], "caution": "Some of these results are doubtful; see the notes after them.", "values": {"stable_charges": null, "transition_levels": null}, "structure": {"cell": {"a": 9.429, "b": 11.565, "c": 5.045, "beta": 90.95}, "sites": [["Li", "4e", 0, 0.1571, 0.25], ["Ta", "4e", 0, 0.6692, 0.25], ["Ta", "8f", 0.2406, 0.0868, 0.7463], ["O", "8f", 0.1167, 0.197, 0.6048], ["O", "8f", 0.1166, 0.3219, 0.0754], ["O", "8f", 0.1325, 0.4365, 0.5817], ["O", "8f", 0.1461, 0.0491, 0.0639]], "relaxed_in": "r²SCAN", "starting_structure": "a calculated one from the Materials Project"}, "ground_state": {"method": "r²SCAN", "program": "our DFT code", "energy_above_hull_meV_per_atom": 0, "magnetic_order": "none"}, "notes_on_the_results": {"notes": ["Charges from +4 to −4 were calculated, in a supercell of 96 atoms whose images lie 10.1 Å apart. There, at one mean-value k-point, away from Γ, VASP relaxed 193 defect structures with PBEsol, and then, with r²SCAN, the best at each charge that the defect held. A relaxation stops, often at its first step in the second functional, once it is predicted to gain under 4 meV more in the first or 8 meV in the second, and that gain is counted. One that runs out of steps may have up to 50 meV left. The size correction (after Kumagai and Oba) uses a static permittivity of 24 to 30 by axis. Each of two sites of Ta had its own search through the charges. The numbers here are for the site Ta2, on which the defect costs least in r²SCAN, to within 0.05 eV, at a charge of +1.", "VASP then relaxed the perfect cell and nine of the defect's structures in HSE06, on the same lattice. The perfect cell's atoms moved by up to 0.02 Å, which gained 0.12 eV, and the defect's structures were given the same moves beforehand. The valence-band top is the perfect cell's highest level, moved by r²SCAN's step from its k-point to the true top. The gap of 4.98 eV is HSE06's by our DFT code on r²SCAN's structure, plus the 0.04 eV by which relaxing widened it at the cell's k-point. These values leave out spin–orbit coupling, which narrows the ground state's gap by 0.03 eV.", "With r²SCAN, VASP also relaxed the states that are stable or nearly so in a larger supercell, of 192 atoms whose images lie 13.7 Å apart, and corrected them likewise. That changed their energies by +0.37 eV at +4, +0.27 eV at +3, +0.10 eV at +2, +0.07 eV at +1, +0.11 eV at 0, +0.06 eV at −1, +0.07 eV at −2, +0.18 eV at −3 and +0.33 eV at −4. HSE06 wasn't run in that cell, and its energies at those charges are given the same changes. A still larger cell might move a level by up to as much again, either way.", "Its levels in HSE06 aren't settled, since not every run finished soundly.", "Counting from the valence-band top, the study from r²SCAN's energies, in HSE06's gap of 4.94 eV on r²SCAN's structure, has (+4/+3) at 0.23 eV; (+3/+1) at 1.32 eV; (+1/−1) at 1.52 eV; (−1/−2) at 1.99 eV; (−2/−4) at 2.06 eV. Not all of that study's levels are settled.", "These further numbers aren't settled. By HSE06's own states, at +3, +2, +1, 0, −1, −2, −3 and −4, (+3/+1) lies 1.46 eV above the valence-band top, (+1/−1) lies 1.61 eV above the valence-band top, (−1/−2) lies 2.14 eV above the valence-band top and (−2/−4) lies 2.21 eV above the valence-band top."]}, "run_times": {"this_property": ["Our DFT code, r²SCAN single point (24 atoms, 36 k-points): 7 s on 4 vCPUs (AMD EPYC 9R45).", "Our DFT code, HSE06 single point with band energies (24 atoms, 24 k-points, bands at 6 k-points): 64 s on 16 vCPUs (AMD EPYC).", "Our DFT code, r²SCAN single point with band energies (24 atoms, 90 k-points, bands at 4 k-points): 7 s on 16 vCPUs (AMD EPYC).", "Our DFT code, r²SCAN DFPT Γ-point phonons, permittivity and Born charges with their ground state (24 atoms, 36 k-points, further k-points of its own for the field's response): 52 s on 16 vCPUs (AMD EPYC).", "pydefect, finite-size charge corrections, 193 runs: 2 to 4 s each on 4 vCPUs, summing to 7.5 min.", "Its runs, timed or not, include those on the perfect crystal, and the semilocal search for the defect's structures."]}}